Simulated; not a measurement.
{"formula": "BaMn2P2", "space_group": "I4/mmm", "property": "the elastic constants, and the bulk, shear and Young's moduli, in HSE06", "method": {"name": "small strains in HSE06, starting from the crystal as relaxed in HSE06", "program": "dft", "run_in": "HSE06", "as_run": ["The DFT code strained the relaxed crystal in HSE06. Its stresses aren't corrected for its coarse k-mesh, since we make no such correction for a magnetic insulator."], "in_general": "The crystal is relaxed in HSE06, with D3 dispersion if its ground state is in HSE06+D3 or has layers, chains or molecules, and strained slightly along each independent direction, in its magnetic order. Each cell's atoms are relaxed on a coarse k-mesh, and r²SCAN's change of stress on a fine one corrects for that, except in magnetic, correlated or nearly gapless insulators. The moduli are Hill's means at 0 K. The DFT code relaxes the crystal and each strained cell's atoms, and gives the stresses. Our own scripts combine them and fit the constants."}, "notes": ["The DFT code strained the relaxed crystal in HSE06. Its stresses aren't corrected for its coarse k-mesh, since we make no such correction for a magnetic insulator."], "structure": {"cell": {"a": 4.1, "c": 13.185}, "sites": [["Ba", "2a", 0, 0, 0], ["Mn", "4d", 0, 0.5, 0.25], ["P", "4e", 0, 0, 0.3579]], "relaxed_in": "HSE06", "starting_structure": "a measured one from the Crystallography Open Database"}, "values": {"bulk_modulus_in_HSE06_in_GPa": 52, "shear_modulus_in_HSE06_in_GPa": 32, "Young's_modulus_in_HSE06_in_GPa": 80}, "notes_on_the_results": {"notes": ["Elastic constants in GPa (atoms relaxed under strains of about 1%, x along a and y in the plane of a and b): C₁₁ = 124, C₁₂ = 13.3, C₁₃ = 28.1, C₃₃ = 87.4, C₄₄ = 22.1, C₆₆ = 38.6.", "A polycrystal, by Hill's mean: bulk modulus 52.4 GPa, shear modulus 32.3 GPa, Young's modulus 80.4 GPa, Poisson's ratio 0.24."]}, "run_times": {"this_calculation": ["HSE06 relaxation in a fixed cell for the elastic constants, 5 runs (5 atoms, 64 k-points, spin-polarised): from 13 s (1 step) to 24 s (4 steps) on 16 vCPUs, summing to 1.7 min."]}}